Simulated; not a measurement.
{"formula": "CsVS2", "space_group": "C2/c", "property": "refractive index and optical absorption", "method": {"name": "r²SCAN+rVV10 by independent particles, moved to HSE06's gap, without excitons, local fields, phonons or spin–orbit coupling", "program": "dft", "known_error": "In our tests on 54 crystals with direct gaps over 1.2 eV, it missed the refractive index measured below the gap by 3% on average, while Abbe numbers were about a quarter too high, and absorption near the edge was often only half the measured."}, "notes": ["The onsets share the error of HSE06's gap. We have no test on such crystals, and in our tests on other compounds of early transition metals HSE06 was usually wider than the measured gap, mostly an edge of absorption, by 0.4 to 1.0 eV."], "caution": "Some of these results are doubtful; see the notes after them.", "values": {"refractive_index_at_long_wavelengths": 2.25, "electronic_permittivity": 5.07, "refractive_index_at_589_nm": 2.45, "refractive_index_at_589_nm_by_polarisation": {"along b": 2.17, "perpendicular to the bc plane": 2.21, "along c": 2.89}, "birefringence_at_long_wavelengths": 0.578, "birefringence_at_589_nm": 0.717, "abbe_number": null, "onset_of_direct_absorption_at_1_per_μm_eV": 1.8, "onset_above_band_gap_eV": 0.2, "onset_of_direct_absorption_at_10_per_μm_eV": 3.46, "direct_absorption_at_589_nm_per_μm": 0.83, "efficiency_of_an_ideal_solar_cell_0.5_μm_thick_by_direct_absorption_percent": 18.7}, "structure": {"cell": {"a": 7.353, "b": 12.323, "c": 5.549, "beta": 111.68}, "sites": [["Cs", "4e", 0, 0.152, 0.25], ["V", "4e", 0, 0.5018, 0.25], ["S", "8f", 0.1839, 0.4009, 0.0939]], "relaxed_in": "r²SCAN+rVV10", "starting_structure": "a calculated one, made by putting other elements into a structure from the Materials Project or the Crystallography Open Database and relaxing it with the learned potential PET-OMat"}, "ground_state": {"method": "r²SCAN+rVV10", "program": "dft", "energy_above_hull_meV_per_atom": 66, "magnetic_order": "none"}, "notes_on_the_results": {"notes": ["Every transition is moved up by 1.22 eV, which makes the least direct gap 1.78 eV, as in HSE06. The band gap in HSE06 is 1.59 eV, and without phonons nothing is absorbed between the two.", "The transition across r²SCAN+rVV10's least direct gap, at Γ, is forbidden or nearly so: its Kane energy 2|p|²/m is under 0.01 eV. The first transition at that point whose mean Kane energy is 1 eV or more lies 1.70 eV higher.", "Some polarisation reaches 1 per μm at 1.78 eV, and at 2.19 eV all of them do, a spread of 0.42 eV. The first polarisation lies along c and the last nearly perpendicular to the bc plane, 82° apart. In between, the strongest absorption falls back to 0.57 per μm, at 2.02 eV.", "Up to 9 eV, the mean ε₂, smoothed by 0.1 eV, has 5 peaks, of which the lowest in energy and the most prominent are 0.37 at 1.9 eV, 12 at 3.7 eV, 5.7 at 5.5 eV and 5.8 at 7.0 eV.", "Light of 589 nm lies above the direct gap, so the index there is the real part of a complex one, which we haven't tested and which can change fast with the wavelength. The mean index rises by 0.1339 from 656 to 486 nm, for an Abbe number of 10.8, which doesn't count, since the crystal absorbs at or near those wavelengths.", "Sunlight (AM1.5G) offers 25.8 mA/cm² above the band gap of 1.59 eV, of which a film 500 nm thick on a mirror, with no reflection at its front, absorbs 15.9 by direct transitions. With only the radiative loss of a perfect absorber with that gap, a film's efficiency would be 18.7%. That is as uncertain as the absorption near the edge.", "The shift exceeds the gap that it corrects, so the strength of the absorption near the edge is uncertain.", "The remaining notes are on the crystal's structure and ground state.", "In r²SCAN+rVV10, a gap as narrow as this crystal's is often half the real one, or less."]}, "run_times": {"this_property": ["HSE06 single point with band energies (8 atoms, 75 k-points, bands at 6 k-points): 28 s on 16 vCPUs (Intel Xeon).", "r²SCAN+rVV10 single point with independent-particle optics (8 atoms, 150 k-points, 86 bands, k·p interpolation between the k-points): 61 s on 4 vCPUs (Intel Xeon).", "r²SCAN+rVV10 single point with independent-particle optics (8 atoms, 150 k-points, 1 k-point for the optics, 24 empty bands): 22 s on 4 vCPUs (Intel Xeon).", "Together these used 13 vCPU-minutes."]}}